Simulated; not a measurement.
{"formula": "Tm5Sb3", "space_group": "P6_3/mcm", "property": "electric field gradients and quadrupole couplings", "method": {"name": "r²SCAN+rVV10", "program": "our DFT code", "known_error": "In our tests on 74 crystals, none a known magnet or with a U, 83 quadrupole couplings lay typically 10% from the measured ones, but small ones can be far off, and in four salts with nearly degenerate d orbitals Fe's Mössbauer splittings were mostly 1.6 to 3 times too large."}, "notes": ["The gradients are for atoms at rest. Vzz is the tensor's principal value of largest size. A coupling is the size of eQVzz/h, for the isotope's tabulated quadrupole moment Q (Stone, IAEA, INDC(NDS)-0833, 2021). A site's number counts its element's sites in the structure's order.", "Spin–orbit coupling is left out, which can move the gradients at and beside Sb. In our tests it moved some heavy elements' by next to nothing, and Bi's in Bi₂Se₃ by over half.", "The gradients are those of the magnetic state, whose order, uneven filling of the orbitals or slight distortion can give a site a gradient or an asymmetry that the structure's symmetry forbids. Where it makes a site's atoms differ, the largest is given. An NQR line leaves out the hyperfine field of that order, which would split it.", "In our tests on five metals of lanthanides with 4f in the core, each relaxed in both codes, our DFT code's and VASP's gradients at atoms other than the lanthanide and Pt differed by up to a quarter, and small ones and their asymmetries by more.", "Any hyperfine field from the 4f moments of Tm is left out.", "The remaining notes are on the crystal's structure and ground state.", "Tm is calculated as trivalent, with its 4f electrons held in the core, so their moment and levels are left out. Its PAW file is pslibrary's, regenerated with an added f projector that was set by agreement with VASP.", "The ground state's values with spin–orbit coupling are our DFT code's without it, plus the changes that VASP finds in r²SCAN, since our DFT code can't add it with our PAW files that hold 4f electrons in the core."], "caution": "Some of these results are doubtful; see the notes after them.", "values": {"sites": {"Tm1": {"Vzz_1e21_V_per_m2": null}, "Tm2": {"Vzz_1e21_V_per_m2": null}, "Sb": {"Vzz_1e21_V_per_m2": 6.38, "asymmetry": 0.13, "Vzz_axis": "along c", "isotope": "121Sb", "quadrupole_coupling_size_MHz": 83.7, "highest_NQR_line_MHz": 25.0}}}, "structure": {"cell": {"a": 8.779, "c": 6.148}, "sites": [["Tm", "4d", "1/3", "2/3", 0], ["Tm", "6g", 0.2468, 0, 0.25], ["Sb", "6g", 0.6117, 0, 0.25]], "relaxed_in": "r²SCAN+rVV10", "starting_structure": "a calculated one from the Materials Project"}, "ground_state": {"method": "r²SCAN+rVV10", "program": "our DFT code", "energy_above_hull_meV_per_atom": 0, "magnetic_order_without_4f_moments": "ferromagnetic", "kind_of_order_is_decided_in_this_method": false}, "notes_on_the_results": {"notes": ["In 10²¹ V/m², Vzz comes out as +8.76 (asymmetry 0.00) at Tm1 and −10.1 (asymmetry 0.46) at Tm2. That isn't given as a value, since the 4f electrons are frozen as a round shell, which leaves out their own gradient.", "By Löwdin's projections, Sb's p orbital along the axis of Vzz holds 1.23 electrons, and the two across it 1.26 each on average. These counts move charge from anions to cations, so they compare only between sites with like neighbours, and to about 0.03 electron. In our tests an imbalance of under 0.2 electron followed the gradient poorly.", "The remaining notes are on the crystal's structure and ground state.", "The magnetic order is undecided, since a rougher run with opposed spins, which are slight within the atomic spheres, ended near or below parallel spins and wasn't followed up. DFT often gives a metal weak moments, outside its 4f shells, that the real one lacks, so this one's may not be real. In the real crystal, ordered 4f spins can induce such weak moments, and set their order."]}, "run_times": {"this_property": ["Our DFT code, r²SCAN+rVV10 single point with electric field gradients, 2 runs (16 atoms, spin-polarised): 46 s (288 k-points) and 73 s (704 k-points) on 16 vCPUs (AMD EPYC).", "Our DFT code, r²SCAN+rVV10 single point (16 atoms, 288 k-points, spin-polarised): 60 s on 16 vCPUs (AMD EPYC).", "Together these used 48 vCPU-minutes."]}}